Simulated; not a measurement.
{"formula": "BaLa2Ti3O10", "space_group": "Cmcm", "property": "effective masses", "method": {"name": "r²SCAN without spin–orbit coupling or phonons, as the bare bands' conductivity masses, averaged over each edge's carriers at 300 K", "program": "The DFT code and BoltzTraP2 26.3.1", "known_error": "In our tests against HSE06 with spin–orbit coupling, r²SCAN's mean masses were 8% off for the electrons of 12 semiconductors and 13% off for the holes of nine, which were mostly too light."}, "notes": ["A carrier's mass is the harmonic mean over directions.", "The distance to the next band is the least at one k-point, among the states within 0.1 eV of the edge.", "Values are capped at 50 mₑ. A heavier mass is only rough, and the interpolation's noise can make it far too light.", "Coordinates of k are in the reciprocal axes of the conventional cell.", "The remaining notes are on the crystal's structure and ground state.", "The gap in r²SCAN is typically 20 to 30% too narrow, by our tests."], "caution": "Some of these results are doubtful; see the notes after them.", "values": {"electron_mass_mₑ": 0.73, "electron_masses_by_direction_mₑ": {"along a": 0.46, "along c": 0.52, "along b": "over 50"}, "electron_density_of_states_mass_mₑ": 1.3, "effective_density_of_conduction_states_at_300_K_per_cm3": 3.6e+19, "conduction_bottom_at": "Γ", "distance_to_the_next_conduction_band_eV": 0.42, "hole_mass_mₑ": 2.9, "hole_masses_by_direction_mₑ": {"along a": 1.2, "along c": 4.9, "along b": "over 50"}, "hole_density_of_states_mass_mₑ": 6.9, "effective_density_of_valence_states_at_300_K_per_cm3": 4.6e+20, "valence_top_at": "zone-boundary point k = (0.5, 0.5, 0)", "distance_to_the_next_valence_band_eV": 0.0}, "structure": {"cell": {"a": 3.914, "b": 28.37, "c": 7.679}, "sites": [["Ba", "4c", 0, 0.2589, 0.25], ["La", "4c", 0, 0.4266, 0.25], ["La", "4c", 0, 0.579, 0.25], ["Ti", "4a", 0, 0, 0], ["Ti", "8f", 0, 0.1473, 0.5039], ["O", "4b", 0, 0.5, 0], ["O", "4c", 0, 0.1456, 0.25], ["O", "4c", 0, 0.875, 0.25], ["O", "4c", 0, 0.9865, 0.25], ["O", "8f", 0, 0.0669, 0.0424], ["O", "8f", 0, 0.2081, 0.5433], ["O", "8f", 0, 0.367, 0.0064]], "relaxed_in": "r²SCAN", "starting_structure": "a calculated one from the Materials Project"}, "ground_state": {"method": "r²SCAN", "program": "dft", "energy_above_hull_meV_per_atom": 0, "magnetic_order": "none"}, "notes_on_the_results": {"notes": ["Electrons, whose edge lies at Γ: 0.46 mₑ along a, 0.52 along c and over 3100 along b, with a harmonic mean of 0.73. Their density-of-states mass, with all bands and valleys, is 1.28 mₑ. At the edge's own wavevector, the next band lies 0.45 eV higher. Among the states within 0.1 eV of the edge, that vertical distance falls to about 0.42 eV.", "Holes, whose edge lies at the zone-boundary point k = (0.5, 0.5, 0): 1.22 mₑ along a, 4.88 along c and 85 along b, with a harmonic mean of 2.89. Their density-of-states mass, with all bands and valleys, is 6.92 mₑ. At the edge's own wavevector, the next band lies 0.09 eV lower. Among the states within 0.1 eV of the edge, that vertical distance falls to zero.", "A check of the slopes at some points suggests that the interpolation makes the holes about 8% too heavy.", "The remaining notes are on the crystal's structure and ground state.", "The crystal's relaxation began in space group Cmc2_1 with 32 atoms in the primitive cell, and ended within 0.03 Å of the higher symmetry of space group Cmcm."]}, "run_times": {"this_property": ["r²SCAN single point with band energies, 6 runs (32 atoms, 36 k-points): from 27 s (bands at 40 k-points) to 2.9 min (bands at 320 k-points) on 16 vCPUs (AMD EPYC), summing to 10 min.", "r²SCAN single point with band energies (32 atoms, 36 k-points, bands at 2 k-points): 38 s on 4 vCPUs (AMD EPYC).", "BoltzTraP2, band interpolation and Boltzmann transport (32 atoms, 13 bands, 736 irreducible k-points): 17 s on 4 vCPUs (Intel Xeon).", "Together these used 2.8 vCPU-hours."]}}